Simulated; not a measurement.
{"material": "amorphous SiO₂/largely crystalline HfO₂ with an oxide layer of 50% Hg and 50% Ta", "family": "dipole layers between amorphous silica and largely crystalline hafnia", "design": {"dopant": "Hg", "codopant": "Ta", "share": 50}, "added_cations_1e14_per_cm2": {"Hg": 3.63, "Ta": 3.63}, "method": "Learned potentials made this structure. NEP89 quenched the two films, and PET-MAD relaxed them, and then, with every mass set to 25 u, melted the middle of the stack at 5000 K, held it at 3200 K for 4.5 ps, cooled it to 1400 K in 9 ps and then to 100 K, and relaxed it. r²SCAN at 500 eV (PAW, Γ point, dipole correction) then relaxed it for up to 12 steps, towards 0.12 eV/Å. Atoms tagged 0 stayed where the potentials put them, and those tagged 2 moved as one body. The undoped stacks' and crystalline oxides' values were calculated beforehand in the DFT code, with the same PAW files. A threshold shift is the vacuum step of a blank, which is the same stack with a layer of HfO₂, less this stack's.", "check_against_measurements": "This method missed its check: for six elements, differences between mean shifts were 0.32 V off, where 0.25 was allowed and predicting no change gives 0.44. That supports a large change's direction, and not its size. The other quantities are unchecked. No measured shift was compared for Hg.", "limits": "There is no silicon channel, gate metal or fixed charge, and the layer was put at the interface by hand. The potentials have no explicit long-range electrostatics. PET-MAD's energies favour large dipoles more than r²SCAN's do, so it probably exaggerates differences between layers. The slab's free faces can set its gap. The melt's height is fixed by an assumed volume for each oxide, which the added thickness mostly repeats.", "note": "This is one small glass. Its step scatters from glass to glass by 0.6 to 1.2 V, depending on the layer, so only the mean of many is a prediction. A state's shares are as the DFT code divides it among the atoms, and another division would give other shares.", "zero_of_the_shifts": "The blank only adds HfO₂ to HfO₂, which should shift nothing, yet its vacuum step lies 0.26 ± 0.05 V from that of the stack with no layer, for an unknown cause. So the zero of these shifts is unsure by about that much, and those from the blank were mostly more negative than the measured ones.", "r2SCAN": {"vacuum_step_hafnia_less_silica_eV": -1.451, "slab_gap_eV": 3.728, "highest_filled_state_shares": {"O": 0.9, "Si": 0.01, "Hf": 0.01, "Ta": 0.01, "Hg": 0.06}, "lowest_empty_state_shares": {"O": 0.53, "Si": 0.05, "Hf": 0.03, "Ta": 0.01, "Hg": 0.39}, "threshold_shift_V": 0.082, "largest_force_left_eV_per_angstrom": 0.109, "dopants": {"Hg": {"effective_coordination_number": 2.01, "oxygen_bond_angstrom": 1.988, "share_of_its_oxygens_on_Si": 0.62, "share_of_its_oxygens_on_Hf": 0.12}, "Ta": {"effective_coordination_number": 4.92, "oxygen_bond_angstrom": 1.94, "share_of_its_oxygens_on_Si": 0.22, "share_of_its_oxygens_on_Hf": 0.5}}, "Si_O_Si_bridges": 43, "oxygens_on_one_Si": 10, "O_O_bonds": 0}, "structure_from_the_learned_potentials": {"cell_angstrom": [10.5, 10.5, 29.0], "elements": "O O Si O O O O Si Si O O Si O O O Si O O Si Si Si O O Si O O O Si O O Si Si O O O O O Si Si O O O Si Si O O Si O O Si O O O O O O O O O Si O Si Si O O O O Si Si O O Si Hf O O O Hf Hf O O O Hf O Hf O Hf Hf O O Hf Hf O O O O Hf O O O O Hf Hf O Hf Hf O O O O O O O O O Hf Hf Hf Hf O O O O O Hf O O Hf O O O O Hf O O O Hf Hf O O O Hf O O O Ta O O O Hg O Hg Ta Ta O Ta O O O O O O Hg O Hg O O", "tags": "1000101110101100011011011111001100111011010100010001010111100101000010001122121211112122222221222112121221121122111212221221111111121222112212211111111111111111111111", "positions_angstrom": [[1.715, 2.213, 12.656], [0.514, 7.755, 7.829], [7.578, 5.099, 5.867], [5.448, 2.96, 7.221], [4.174, 9.569, 13.336], [6.96, 9.418, 5.65], [2.509, 7.138, 14.087], [8.245, 6.122, 10.137], [2.882, 0.365, 9.452], [1.35, 4.02, 5.283], [2.716, 3.948, 14.501], [0.034, 3.964, 6.267], [1.585, 0.976, 10.27], [5.402, 1.062, 12.288], [3.249, 5.728, 5.513], [6.077, 6.374, 8.121], [7.47, 6.648, 5.293], [9.604, 6.307, 9.267], [0.747, 1.482, 11.606], [3.808, 7.034, 6.277], [8.482, 2.996, 10.972], [7.544, 2.762, 12.236], [5.039, 7.69, 5.448], [9.767, 9.668, 13.364], [1.024, 6.096, 12.089], [9.487, 9.902, 14.926], [10.051, 2.529, 11.112], [3.881, 10.071, 14.885], [6.71, 7.757, 7.554], [0.316, 5.029, 7.459], [7.916, 0.666, 9.069], [4.827, 10.09, 11.932], [4.504, 6.445, 7.651], [2.979, 3.756, 7.354], [8.627, 4.027, 18.132], [5.981, 8.979, 11.547], [0.27, 8.372, 13.235], [4.164, 3.02, 8.178], [1.56, 7.546, 12.879], [8.203, 7.429, 11.108], [4.05, 3.232, 5.03], [1.812, 6.052, 9.454], [5.555, 2.891, 5.615], [3.72, 7.204, 15.22], [9.461, 0.794, 8.461], [3.743, 1.508, 8.587], [9.966, 0.881, 6.932], [7.941, 9.936, 10.109], [0.534, 10.145, 6.619], [2.902, 4.169, 5.763], [2.411, 9.718, 8.358], [6.647, 6.206, 9.628], [6.595, 4.036, 5.103], [7.738, 2.13, 9.776], [0.008, 2.388, 6.655], [0.005, 0.299, 12.453], [5.084, 0.445, 15.585], [3.528, 5.377, 11.352], [8.348, 7.344, 15.269], [0.559, 6.25, 8.47], [9.084, 4.483, 5.702], [7.592, 8.921, 11.337], [1.488, 8.949, 7.273], [4.588, 3.806, 9.523], [8.576, 0.774, 6.122], [6.12, 1.372, 5.44], [6.996, 5.216, 7.402], [7.029, 0.372, 6.376], [2.326, 6.292, 10.953], [2.605, 8.134, 6.387], [6.599, 0.377, 8.0], [6.583, 7.89, 5.93], [1.995, 2.044, 18.148], [0.614, 0.706, 18.949], [6.504, 5.594, 23.962], [1.585, 0.346, 22.156], [9.597, 3.927, 19.879], [2.696, 9.093, 22.437], [8.558, 7.477, 17.967], [9.362, 3.844, 21.957], [3.175, 2.351, 16.402], [1.606, 5.53, 18.373], [0.64, 2.177, 16.593], [6.885, 5.154, 18.559], [4.062, 2.096, 23.926], [1.747, 2.158, 14.766], [0.11, 0.343, 23.543], [4.115, 0.347, 21.962], [9.31, 2.096, 23.917], [2.699, 2.096, 22.446], [7.946, 5.593, 22.434], [9.309, 5.599, 23.913], [6.506, 9.089, 23.962], [3.005, 0.186, 18.189], [1.253, 2.094, 23.97], [5.361, 0.34, 23.547], [4.112, 3.843, 21.962], [8.108, 9.118, 20.367], [7.617, 1.903, 16.126], [6.831, 3.842, 22.155], [1.505, 9.282, 18.497], [5.359, 7.341, 23.54], [0.061, 8.909, 19.82], [5.36, 3.842, 23.547], [7.948, 2.093, 22.439], [5.863, 3.522, 18.867], [3.666, 8.718, 15.799], [1.582, 3.844, 22.156], [3.167, 4.124, 18.074], [2.825, 9.171, 20.343], [9.36, 7.343, 21.95], [6.832, 0.342, 22.152], [8.114, 5.558, 20.269], [2.464, 0.329, 14.791], [9.704, 3.701, 16.392], [0.107, 3.844, 23.545], [4.011, 7.402, 19.857], [2.696, 5.596, 22.44], [1.252, 5.596, 23.964], [9.364, 0.348, 21.955], [8.47, 10.413, 17.831], [4.11, 7.341, 21.956], [6.505, 2.09, 23.966], [4.327, 0.11, 19.73], [8.643, 2.097, 20.238], [0.863, 3.498, 19.102], [9.262, 0.21, 19.679], [5.175, 6.873, 14.642], [2.842, 5.522, 20.307], [2.455, 7.407, 18.474], [3.326, 6.035, 16.304], [0.107, 7.343, 23.537], [6.342, 6.001, 16.929], [1.579, 7.344, 22.145], [4.062, 9.092, 23.912], [7.946, 9.093, 22.432], [4.236, 3.989, 19.84], [3.289, 2.119, 20.07], [6.83, 7.343, 22.145], [1.254, 9.091, 23.962], [9.208, 7.432, 19.821], [9.311, 9.094, 23.907], [4.06, 5.596, 23.917], [0.245, 8.819, 17.045], [6.583, 0.471, 16.836], [8.324, 9.43, 12.676], [5.323, 5.868, 19.688], [5.763, 0.783, 18.477], [0.294, 4.521, 13.158], [6.971, 9.251, 16.273], [7.473, 2.325, 14.157], [7.001, 6.01, 15.089], [3.816, 4.148, 15.989], [8.274, 4.627, 15.379], [8.88, 8.761, 16.498], [5.477, 4.109, 15.305], [6.993, 5.657, 13.212], [2.391, 7.858, 11.486], [5.235, 8.861, 19.525], [3.858, 10.226, 10.599], [8.434, 4.606, 10.7], [5.063, 2.536, 10.99], [0.517, 5.093, 16.779], [5.281, 5.621, 12.253], [10.325, 3.076, 14.447], [0.078, 5.882, 19.621]]}, "structure_after_r2SCAN": {"cell_angstrom": [10.5, 10.5, 29.0], "elements": "O O Si O O O O Si Si O O Si O O O Si O O Si Si Si O O Si O O O Si O O Si Si O O O O O Si Si O O O Si Si O O Si O O Si O O O O O O O O O Si O Si Si O O O O Si Si O O Si Hf O O O Hf Hf O O O Hf O Hf O Hf Hf O O Hf Hf O O O O Hf O O O O Hf Hf O Hf Hf O O O O O O O O O Hf Hf Hf Hf O O O O O Hf O O Hf O O O O Hf O O O Hf Hf O O O Hf O O O Ta O O O Hg O Hg Ta Ta O Ta O O O O O O Hg O Hg O O", "tags": "1000101110101100011011011111001100111011010100010001010111100101000010001122121211112122222221222112121221121122111212221221111111121222112212211111111111111111111111", "positions_angstrom": [[1.752, 2.283, 12.549], [0.514, 7.755, 7.829], [7.578, 5.099, 5.867], [5.448, 2.96, 7.221], [4.202, 9.652, 13.27], [6.96, 9.418, 5.65], [2.447, 7.3, 14.018], [8.253, 6.152, 10.124], [2.88, 0.367, 9.438], [1.35, 4.02, 5.283], [2.738, 4.1, 14.367], [0.034, 3.964, 6.267], [1.57, 0.959, 10.241], [5.549, 1.03, 12.162], [3.249, 5.728, 5.513], [6.077, 6.374, 8.121], [7.47, 6.648, 5.293], [9.614, 6.326, 9.258], [0.747, 1.538, 11.547], [3.808, 7.034, 6.277], [8.503, 3.026, 10.894], [7.577, 2.795, 12.161], [5.039, 7.69, 5.448], [9.74, 9.745, 13.303], [0.979, 6.196, 12.012], [9.492, 9.906, 14.884], [10.072, 2.571, 11.005], [3.946, 10.187, 14.809], [6.71, 7.757, 7.554], [0.316, 5.029, 7.459], [7.915, 0.681, 9.054], [4.873, 10.096, 11.86], [4.504, 6.445, 7.651], [2.979, 3.756, 7.354], [8.652, 4.27, 17.942], [5.976, 8.937, 11.487], [0.25, 8.483, 13.065], [4.164, 3.02, 8.178], [1.545, 7.65, 12.768], [8.24, 7.471, 11.075], [4.05, 3.232, 5.03], [1.831, 6.045, 9.416], [5.555, 2.891, 5.615], [3.722, 7.324, 15.072], [9.461, 0.794, 8.461], [3.743, 1.508, 8.587], [9.966, 0.881, 6.932], [7.939, 9.959, 10.092], [0.534, 10.145, 6.619], [2.902, 4.169, 5.763], [2.411, 9.718, 8.358], [6.651, 6.225, 9.627], [6.595, 4.036, 5.103], [7.736, 2.164, 9.712], [0.008, 2.388, 6.655], [-0.049, 0.437, 12.46], [5.157, 0.568, 15.477], [3.42, 5.313, 11.381], [8.286, 7.382, 15.142], [0.559, 6.25, 8.47], [9.084, 4.483, 5.702], [7.589, 8.938, 11.308], [1.488, 8.949, 7.273], [4.596, 3.831, 9.503], [8.576, 0.774, 6.122], [6.12, 1.372, 5.44], [6.996, 5.216, 7.402], [7.029, 0.372, 6.376], [2.31, 6.305, 10.917], [2.605, 8.134, 6.387], [6.599, 0.377, 8.0], [6.583, 7.89, 5.93], [2.041, 2.231, 17.989], [0.621, 0.892, 18.739], [6.544, 5.81, 23.756], [1.625, 0.562, 21.95], [9.627, 4.161, 19.674], [2.736, 9.309, 22.231], [8.302, 7.457, 17.883], [9.402, 4.06, 21.751], [3.259, 2.515, 16.249], [1.665, 5.726, 18.112], [0.696, 2.326, 16.431], [6.955, 5.504, 18.345], [4.102, 2.312, 23.72], [1.802, 2.288, 14.63], [0.15, 0.559, 23.337], [4.155, 0.563, 21.756], [9.351, 2.312, 23.711], [2.739, 2.312, 22.24], [7.986, 5.809, 22.228], [9.349, 5.815, 23.707], [6.546, 9.305, 23.756], [3.01, 0.358, 18.005], [1.293, 2.31, 23.764], [5.401, 0.556, 23.34], [4.153, 4.059, 21.756], [8.143, 9.315, 20.165], [7.716, 2.032, 16.04], [6.872, 4.057, 21.949], [1.495, 9.456, 18.377], [5.399, 7.557, 23.334], [0.117, 9.148, 19.772], [5.4, 4.058, 23.341], [7.988, 2.309, 22.233], [5.958, 3.815, 18.689], [3.738, 8.82, 15.699], [1.622, 4.06, 21.95], [3.219, 4.298, 17.884], [2.84, 9.378, 20.144], [9.4, 7.559, 21.744], [6.872, 0.558, 21.946], [8.188, 5.781, 20.106], [2.533, 0.459, 14.724], [9.726, 3.819, 16.244], [0.147, 4.06, 23.339], [4.036, 7.618, 19.648], [2.736, 5.812, 22.234], [1.292, 5.812, 23.758], [9.404, 0.564, 21.749], [8.456, 10.52, 17.694], [4.15, 7.557, 21.75], [6.545, 2.306, 23.76], [4.337, 0.325, 19.534], [8.695, 2.312, 20.03], [0.885, 3.703, 18.888], [9.297, 0.416, 19.522], [5.121, 6.932, 14.404], [2.889, 5.738, 20.092], [2.491, 7.616, 18.264], [3.318, 6.153, 16.156], [0.147, 7.559, 23.331], [6.213, 6.059, 16.657], [1.619, 7.56, 21.939], [4.102, 9.308, 23.706], [7.986, 9.308, 22.226], [4.314, 4.22, 19.625], [3.328, 2.334, 19.869], [6.87, 7.559, 21.938], [1.294, 9.306, 23.756], [9.277, 7.64, 19.627], [9.351, 9.31, 23.701], [4.101, 5.812, 23.711], [0.089, 8.755, 17.11], [6.657, 0.617, 16.75], [8.289, 9.496, 12.645], [5.375, 6.13, 19.481], [5.798, 1.039, 18.339], [0.262, 4.621, 13.057], [6.93, 9.341, 16.196], [7.563, 2.349, 14.064], [6.958, 6.014, 14.871], [3.901, 4.288, 15.803], [8.298, 4.701, 15.172], [8.772, 8.763, 16.388], [5.523, 4.188, 14.992], [6.987, 5.747, 12.987], [2.436, 7.882, 11.396], [5.247, 9.09, 19.308], [3.869, 10.234, 10.567], [8.456, 4.631, 10.649], [5.129, 2.542, 10.939], [0.533, 5.234, 16.558], [5.232, 5.606, 12.118], [10.335, 3.141, 14.298], [0.129, 6.11, 19.348]]}, "run_times": ["melt and quench of 2 cells with the learned potential PET-MAD, 64 runs (166 atoms): 2,967 to 5,848 s each on 4 vCPUs (AMD EPYC, Intel Xeon).", "r²SCAN relaxation, 120 runs (166 atoms): 178 to 1,209 s each on 16 vCPUs (AMD EPYC, Intel Xeon).", "HSE06 single point, 3 runs (166 atoms): 631 to 930 s each on 16 vCPUs (AMD EPYC, Intel Xeon)."]}